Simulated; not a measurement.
{"formula": "Zn8Si", "space_group": "I4/mmm", "property": "Bader charges", "method": {"name": "r²SCAN, with Bader's analysis of the density", "program": "our DFT code", "known_error": "In our tests on over 100 crystals, our DFT code's and VASP's mean charges of an element differed by 0.01 e in the median, and by about 0.3 e at most, in perchlorates, where our DFT code's match a calculation with all the electrons."}, "notes": ["A Bader charge is not an oxidation state: in a salt it's usually smaller, and in an alloy it also counts how the atoms share the space.", "Our own script averages the atoms' charges, and gives any maximum of the density on a bond between two like atoms of a non-metal or metalloid to those atoms.", "Electrons between the atoms, as in an electride, count as an atom's unless the density has a maximum there."], "structure": {"cell": {"a": 8.24, "c": 3.837}, "sites": [["Zn", "8h", 0.3328, 0.3328, 0], ["Zn", "8i", 0.3349, 0, 0], ["Si", "2a", 0, 0, 0]], "relaxed_in": "r²SCAN", "starting_structure": "a calculated one from the Alexandria database"}, "values": {"mean_charges_e": {"Zn": 0.05, "Si": -0.44}, "mean_basin_volumes_Å3": {"Zn": 14.0, "Si": 17.9}}, "ground_state": {"method": "r²SCAN", "program": "our DFT code", "energy_above_hull_meV_per_atom": 114, "magnetic_order": "none"}, "run_times": {"this_property": ["Our DFT code, r²SCAN single point with Bader charges (9 atoms, 648 k-points): 22 s on 4 vCPUs (Intel Xeon)."]}}